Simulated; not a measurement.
{"series": "A free film of a compound in the phase wurtzite (P6₃mc) with (0001) faces, 10 layers of cations thick, in a 2×2 cell, at its crystal's own lattice, with 3 × (F⁻ added on the polarisation's positive face and H⁺ added on its negative one) in the cell", "what_changes": "the compound", "about": "These values are gathered from the members' own records, and the series may have further members that aren't given here. A pair of members is compared in the methods that have both. The methods disagree on it if two put it in opposite orders, each by more than any stated margin, and it's otherwise too close to tell if one is within that margin. Signs are counted likewise. A percentage is null where the mean size is within the margin. Agreement between methods doesn't show that they're right.", "quantities": [{"quantity": "the mean surface energy of its two faces, against free HF at 0 K, in J/m²", "methods_and_checks": ["Single points, in VASP unless another code is named, on r²SCAN+rVV10 structures that the learned potential PET-MAD searched, at 0 K with static nuclei. One-shot HSE06 is HSE06's energy and levels on r²SCAN+rVV10's orbitals, without self-consistency. It hasn't been checked against measurements. A search with twice the effort, from another seed, found a lower form, by over 0.02 J/m², in 3 of 34 films with an ending or moved ions that keep their phase. The largest gain was 0.09 J/m², or 8% of their mean surface energy. The records give the forms so found, but a film with no such start may have missed as much."], "members": [{"member": "AlN", "r²SCAN+rVV10": 0.058, "r²SCAN": -0.081, "PBEsol": -0.006, "LDA": -0.061, "one-shot HSE06": -0.015}, {"member": "GaN", "r²SCAN+rVV10": 0.257, "r²SCAN": 0.108, "PBEsol": 0.169, "LDA": 0.128, "one-shot HSE06": 0.172}], "agreement": {"margin": 0.02, "all methods": {"on_each_member's_sign": {"agree": 1, "disagree": 1}, "on_each_pair's_order": {"agree": 1, "disagree": 0}}, "r²SCAN against r²SCAN+rVV10": {"on_each_member's_sign": {"agree": 1, "disagree": 1}, "on_each_pair's_order": {"agree": 1, "disagree": 0}, "mean_difference": -0.144, "mean_absolute_difference_as_percent_of_the_mean_size": 91.4, "mean_absolute_difference_in_changes_between_members_as_percent_of_their_mean_size": 5.0}, "PBEsol against r²SCAN+rVV10": {"on_each_member's_sign": {"agree": 1, "disagree": 0, "too_close_to_tell": 1}, "on_each_pair's_order": {"agree": 1, "disagree": 0}, "mean_difference": -0.076, "mean_absolute_difference_as_percent_of_the_mean_size": 48.3, "mean_absolute_difference_in_changes_between_members_as_percent_of_their_mean_size": 12.1}, "LDA against r²SCAN+rVV10": {"on_each_member's_sign": {"agree": 1, "disagree": 1}, "on_each_pair's_order": {"agree": 1, "disagree": 0}, "mean_difference": -0.124, "mean_absolute_difference_as_percent_of_the_mean_size": 78.7, "mean_absolute_difference_in_changes_between_members_as_percent_of_their_mean_size": 5.0}, "one-shot HSE06 against r²SCAN+rVV10": {"on_each_member's_sign": {"agree": 1, "disagree": 0, "too_close_to_tell": 1}, "on_each_pair's_order": {"agree": 1, "disagree": 0}, "mean_difference": -0.079, "mean_absolute_difference_as_percent_of_the_mean_size": 50.2, "mean_absolute_difference_in_changes_between_members_as_percent_of_their_mean_size": 6.0}}}, {"quantity": "the film's energy over the compound's usual crystal, against free HF at 0 K, in meV per cation", "methods_and_checks": ["Single points, in VASP unless another code is named, on r²SCAN+rVV10 structures that the learned potential PET-MAD searched, at 0 K with static nuclei. One-shot HSE06 is HSE06's energy and levels on r²SCAN+rVV10's orbitals, without self-consistency. It hasn't been checked against measurements. A search with twice the effort, from another seed, found a lower form, by over 0.02 J/m², in 3 of 34 films with an ending or moved ions that keep their phase. The largest gain was 0.09 J/m², or 8% of their mean surface energy. The records give the forms so found, but a film with no such start may have missed as much."], "members": [{"member": "AlN", "r²SCAN+rVV10": 6.0, "r²SCAN": -8.4, "PBEsol": -0.6, "LDA": -6.3, "one-shot HSE06": -1.5}, {"member": "GaN", "r²SCAN+rVV10": 28.1, "r²SCAN": 11.8, "PBEsol": 18.5, "LDA": 14.0, "one-shot HSE06": 18.9}], "agreement": {"margin": 3.0, "all methods": {"on_each_member's_sign": {"agree": 1, "disagree": 1}, "on_each_pair's_order": {"agree": 1, "disagree": 0}}, "r²SCAN against r²SCAN+rVV10": {"on_each_member's_sign": {"agree": 1, "disagree": 1}, "on_each_pair's_order": {"agree": 1, "disagree": 0}, "mean_difference": -15.4, "mean_absolute_difference_as_percent_of_the_mean_size": 90.0, "mean_absolute_difference_in_changes_between_members_as_percent_of_their_mean_size": 8.6}, "PBEsol against r²SCAN+rVV10": {"on_each_member's_sign": {"agree": 1, "disagree": 0, "too_close_to_tell": 1}, "on_each_pair's_order": {"agree": 1, "disagree": 0}, "mean_difference": -8.1, "mean_absolute_difference_as_percent_of_the_mean_size": 47.5, "mean_absolute_difference_in_changes_between_members_as_percent_of_their_mean_size": 13.6}, "LDA against r²SCAN+rVV10": {"on_each_member's_sign": {"agree": 1, "disagree": 1}, "on_each_pair's_order": {"agree": 1, "disagree": 0}, "mean_difference": -13.2, "mean_absolute_difference_as_percent_of_the_mean_size": 77.4, "mean_absolute_difference_in_changes_between_members_as_percent_of_their_mean_size": 8.1}, "one-shot HSE06 against r²SCAN+rVV10": {"on_each_member's_sign": {"agree": 1, "disagree": 0, "too_close_to_tell": 1}, "on_each_pair's_order": {"agree": 1, "disagree": 0}, "mean_difference": -8.35, "mean_absolute_difference_as_percent_of_the_mean_size": 49.0, "mean_absolute_difference_in_changes_between_members_as_percent_of_their_mean_size": 7.7}}}, {"quantity": "the film's gap, in eV", "methods_and_checks": ["Single points, in VASP unless another code is named, on r²SCAN+rVV10 structures that the learned potential PET-MAD searched, at 0 K with static nuclei. One-shot HSE06 is HSE06's energy and levels on r²SCAN+rVV10's orbitals, without self-consistency. The crystals' ionisation energies in HSE06, one-shot or self-consistent, against 9 from photoemission on oxides and GaN: 7% off on average (our mark is 10%), and 3 are too large in size; the changes between them are 71% off (mark 50%), and 24 of 27 go the right way. This missed our marks. A search with twice the effort, from another seed, found a lower form, by over 0.02 J/m², in 3 of 34 films with an ending or moved ions that keep their phase. The largest gain was 0.09 J/m², or 8% of their mean surface energy. The records give the forms so found, but a film with no such start may have missed as much. With hydrogen on the faces, the levels depend on which of several nearly tied arrangements is lowest. In 33 of our first 94 watered films with several forms, those within 0.1 eV of each other differed by over 0.5 eV in the vacuum's step, and by up to 1.9 eV, or 30% of an ionisation energy. One-shot gaps are wider than self-consistent ones by 10% in TiO2, 32% in CeO2, and within 5% of them in our other compounds that had both."], "members": [{"member": "AlN", "r²SCAN+rVV10": 2.0, "one-shot HSE06": 2.6}, {"member": "GaN", "r²SCAN+rVV10": 2.0, "one-shot HSE06": 2.85}], "agreement": {"margin": 0.05, "one-shot HSE06 against r²SCAN+rVV10": {"on_each_member's_sign": {"agree": 2, "disagree": 0}, "on_each_pair's_order": {"agree": 0, "disagree": 0, "too_close_to_tell": 1}, "mean_difference": 0.725, "mean_absolute_difference_as_percent_of_the_mean_size": 36.3, "mean_absolute_difference_in_changes_between_members_as_percent_of_their_mean_size": null}}}, {"quantity": "the crystal's ionisation energy through the film's faces, as their mean, in eV", "methods_and_checks": ["Single points, in VASP unless another code is named, on r²SCAN+rVV10 structures that the learned potential PET-MAD searched, at 0 K with static nuclei. One-shot HSE06 is HSE06's energy and levels on r²SCAN+rVV10's orbitals, without self-consistency. The crystals' ionisation energies in HSE06, one-shot or self-consistent, against 9 from photoemission on oxides and GaN: 7% off on average (our mark is 10%), and 3 are too large in size; the changes between them are 71% off (mark 50%), and 24 of 27 go the right way. This missed our marks. A search with twice the effort, from another seed, found a lower form, by over 0.02 J/m², in 3 of 34 films with an ending or moved ions that keep their phase. The largest gain was 0.09 J/m², or 8% of their mean surface energy. The records give the forms so found, but a film with no such start may have missed as much. With hydrogen on the faces, the levels depend on which of several nearly tied arrangements is lowest. In 33 of our first 94 watered films with several forms, those within 0.1 eV of each other differed by over 0.5 eV in the vacuum's step, and by up to 1.9 eV, or 30% of an ionisation energy. One-shot gaps are wider than self-consistent ones by 10% in TiO2, 32% in CeO2, and within 5% of them in our other compounds that had both."], "members": [{"member": "AlN", "r²SCAN+rVV10": 6.95, "one-shot HSE06": 7.51}, {"member": "GaN", "r²SCAN+rVV10": 5.95, "one-shot HSE06": 6.5}], "agreement": {"margin": 0.05, "one-shot HSE06 against r²SCAN+rVV10": {"on_each_member's_sign": {"agree": 2, "disagree": 0}, "on_each_pair's_order": {"agree": 1, "disagree": 0}, "mean_difference": 0.555, "mean_absolute_difference_as_percent_of_the_mean_size": 8.6, "mean_absolute_difference_in_changes_between_members_as_percent_of_their_mean_size": 1.0}}}, {"quantity": "the energy of the change from the bare film, against free HF at 0 K, in eV for each pair of charges", "methods_and_checks": ["Single points, in VASP unless another code is named, on r²SCAN+rVV10 structures that the learned potential PET-MAD searched, at 0 K with static nuclei. One-shot HSE06 is HSE06's energy and levels on r²SCAN+rVV10's orbitals, without self-consistency. It hasn't been checked against measurements. A search with twice the effort, from another seed, found a lower form, by over 0.02 J/m², in 3 of 34 films with an ending or moved ions that keep their phase. The largest gain was 0.09 J/m², or 8% of their mean surface energy. The records give the forms so found, but a film with no such start may have missed as much."], "members": [{"member": "AlN", "r²SCAN+rVV10": -5.675, "r²SCAN": -5.628, "PBEsol": -5.195, "LDA": -5.429}, {"member": "GaN", "r²SCAN+rVV10": -4.839, "r²SCAN": -4.75, "PBEsol": -4.344, "LDA": -4.606}], "agreement": {"margin": 0.03, "all methods": {"on_each_member's_sign": {"agree": 2, "disagree": 0}, "on_each_pair's_order": {"agree": 1, "disagree": 0}}, "r²SCAN against r²SCAN+rVV10": {"on_each_member's_sign": {"agree": 2, "disagree": 0}, "on_each_pair's_order": {"agree": 1, "disagree": 0}, "mean_difference": 0.068, "mean_absolute_difference_as_percent_of_the_mean_size": 1.3, "mean_absolute_difference_in_changes_between_members_as_percent_of_their_mean_size": 5.0}, "PBEsol against r²SCAN+rVV10": {"on_each_member's_sign": {"agree": 2, "disagree": 0}, "on_each_pair's_order": {"agree": 1, "disagree": 0}, "mean_difference": 0.487, "mean_absolute_difference_as_percent_of_the_mean_size": 9.3, "mean_absolute_difference_in_changes_between_members_as_percent_of_their_mean_size": 1.8}, "LDA against r²SCAN+rVV10": {"on_each_member's_sign": {"agree": 2, "disagree": 0}, "on_each_pair's_order": {"agree": 1, "disagree": 0}, "mean_difference": 0.24, "mean_absolute_difference_as_percent_of_the_mean_size": 4.6, "mean_absolute_difference_in_changes_between_members_as_percent_of_their_mean_size": 1.6}}}, {"quantity": "the mean surface stress, in N/m", "methods_and_checks": ["Single points, in VASP unless another code is named, on r²SCAN+rVV10 structures that the learned potential PET-MAD searched, at 0 K with static nuclei. One-shot HSE06 is HSE06's energy and levels on r²SCAN+rVV10's orbitals, without self-consistency. It hasn't been checked against measurements. A search with twice the effort, from another seed, found a lower form, by over 0.02 J/m², in 3 of 34 films with an ending or moved ions that keep their phase. The largest gain was 0.09 J/m², or 8% of their mean surface energy. The records give the forms so found, but a film with no such start may have missed as much."], "members": [{"member": "AlN", "r²SCAN+rVV10": 1.63}, {"member": "GaN", "r²SCAN+rVV10": 1.24}]}, {"quantity": "the vacuum's level beside the polarisation's negative face, over that beside its positive one, in eV", "methods_and_checks": ["Single points, in VASP unless another code is named, on r²SCAN+rVV10 structures that the learned potential PET-MAD searched, at 0 K with static nuclei. One-shot HSE06 is HSE06's energy and levels on r²SCAN+rVV10's orbitals, without self-consistency. It hasn't been checked against measurements. A search with twice the effort, from another seed, found a lower form, by over 0.02 J/m², in 3 of 34 films with an ending or moved ions that keep their phase. The largest gain was 0.09 J/m², or 8% of their mean surface energy. The records give the forms so found, but a film with no such start may have missed as much. With hydrogen on the faces, the levels depend on which of several nearly tied arrangements is lowest. In 33 of our first 94 watered films with several forms, those within 0.1 eV of each other differed by over 0.5 eV in the vacuum's step, and by up to 1.9 eV, or 30% of an ionisation energy."], "members": [{"member": "AlN", "r²SCAN+rVV10": -6.5, "r²SCAN": -6.52, "PBEsol": -6.34, "LDA": -6.38}, {"member": "GaN", "r²SCAN+rVV10": -3.74, "r²SCAN": -3.76, "PBEsol": -3.73, "LDA": -3.79}], "agreement": {"margin": 0.05, "all methods": {"on_each_member's_sign": {"agree": 2, "disagree": 0}, "on_each_pair's_order": {"agree": 1, "disagree": 0}}, "r²SCAN against r²SCAN+rVV10": {"on_each_member's_sign": {"agree": 2, "disagree": 0}, "on_each_pair's_order": {"agree": 1, "disagree": 0}, "mean_difference": -0.02, "mean_absolute_difference_as_percent_of_the_mean_size": 0.4, "mean_absolute_difference_in_changes_between_members_as_percent_of_their_mean_size": 0.0}, "PBEsol against r²SCAN+rVV10": {"on_each_member's_sign": {"agree": 2, "disagree": 0}, "on_each_pair's_order": {"agree": 1, "disagree": 0}, "mean_difference": 0.085, "mean_absolute_difference_as_percent_of_the_mean_size": 1.7, "mean_absolute_difference_in_changes_between_members_as_percent_of_their_mean_size": 5.4}, "LDA against r²SCAN+rVV10": {"on_each_member's_sign": {"agree": 2, "disagree": 0}, "on_each_pair's_order": {"agree": 1, "disagree": 0}, "mean_difference": 0.035, "mean_absolute_difference_as_percent_of_the_mean_size": 1.7, "mean_absolute_difference_in_changes_between_members_as_percent_of_their_mean_size": 6.2}}}, {"quantity": "the polar shift in the film's middle, as a percentage of the crystal's", "methods_and_checks": ["Single points, in VASP unless another code is named, on r²SCAN+rVV10 structures that the learned potential PET-MAD searched, at 0 K with static nuclei. One-shot HSE06 is HSE06's energy and levels on r²SCAN+rVV10's orbitals, without self-consistency. It hasn't been checked against measurements. A search with twice the effort, from another seed, found a lower form, by over 0.02 J/m², in 3 of 34 films with an ending or moved ions that keep their phase. The largest gain was 0.09 J/m², or 8% of their mean surface energy. The records give the forms so found, but a film with no such start may have missed as much. With hydrogen on the faces, the levels depend on which of several nearly tied arrangements is lowest. In 33 of our first 94 watered films with several forms, those within 0.1 eV of each other differed by over 0.5 eV in the vacuum's step, and by up to 1.9 eV, or 30% of an ionisation energy."], "members": [{"member": "AlN", "r²SCAN+rVV10": 105.0}, {"member": "GaN", "r²SCAN+rVV10": 101.0}]}]}